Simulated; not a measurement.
{"formula": "PdPt7Bi2Sb2", "space_group": "I4/mmm", "property": "band gap", "method": {"name": "HSE06, without phonons or spin–orbit coupling", "program": "dft", "known_error": "In our tests HSE06 closed several narrow gaps, of up to 0.3 eV, and an optical one of 0.75 eV. A zero can also be false where the real crystal has a lower symmetry."}, "values": {"band_gap_eV": 0.0, "band_gap_with_spin_orbit_eV": null}, "structure": {"cell": {"a": 3.969, "c": 31.775}, "sites": [["Pd", "2a", 0, 0, 0], ["Pt", "2b", 0, 0, 0.5], ["Pt", "4e", 0, 0, 0.301], ["Pt", "8g", 0, 0.5, 0.0634], ["Bi", "4e", 0, 0, 0.2133], ["Sb", "4e", 0, 0, 0.3829]], "relaxed_in": "r²SCAN", "starting_structure": "a calculated one from the Alexandria database"}, "ground_state": {"method": "r²SCAN", "program": "dft", "energy_above_hull_meV_per_atom": 38, "band_gap_eV": 0.0, "band_gap_with_spin_orbit_eV": 0.0, "magnetic_order": "none"}, "notes_on_the_results": {"notes": ["HSE06 with spin–orbit coupling wasn't run, since so plain a metal would have no gap with it either."]}, "run_times": {"this_property": ["HSE06 single point with band energies (12 atoms, 81 k-points, bands at 9 k-points): 1.9 min on 16 vCPUs (Intel Xeon)."]}}